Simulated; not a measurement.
{"formula": "Cs2Cu2NiF6", "space_group": "C2/m", "property": "magnetic ordering temperature, exchange couplings and magnons", "method": {"name": "r²SCAN+U (U = 2.4 eV on Ni) fit to collinear orders' energies, with a classical Monte Carlo", "program": "The DFT code and UppASD 6.0.2", "known_error": "On oxides and fluorides with a U it was mostly too low, and came within a quarter of the measured ordering temperature for 7 of 9 in our first test but only 1 of 11 in a second, where it gave 0.1 to 2 times the measured one, and it was far too high for a ferromagnetic iodide."}, "notes": ["The couplings are from the energies of collinear orders, with the relaxed crystal held. 10 runs were made, in cells of up to 22 atoms. The k-meshes have 24 to 30 points.", "They are fitted to E = −Σ J e·e over pairs of unit vectors, so a positive J favours parallel spins. There are 5 couplings, out to 8.9 Å, which take in those of longer bonds. They have as many terms as there are energies, so nothing tests the fit.", "The magnons are from linear spin-wave theory without anisotropy.", "The Curie–Weiss temperature is much rougher than an ordering temperature, and can have the wrong sign where couplings compete.", "A coupling's neighbours are the number of such pairs that an atom of its first site has, on average.", "With the same couplings, quantum spins S would have mean-field and Curie–Weiss temperatures (S + 1)/S times as large as these classical ones.", "With a U the couplings and magnons may still be too strong. Classical spins order too low, which can hide that in the temperature.", "The remaining notes are on the crystal's structure and ground state.", "In our tests on five chlorides and bromides, the gap in r²SCAN with a U was up to 1.5 eV too narrow. We have tested no fluoride, whose gap may be several eV too narrow.", "r²SCAN+U can choose the wrong magnetic order, or give one to a crystal that really has none."], "structure": {"cell": {"a": 10.461, "b": 6.325, "c": 6.29, "beta": 118.66}, "sites": [["Cs", "4i", 0.2298, 0, 0.6865], ["Cu", "4i", 0.4402, 0, 0.2722], ["Ni", "2a", 0, 0, 0], ["F", "4i", 0.2198, 0, 0.1868], ["F", "8j", 0.0039, 0.2203, 0.7677]], "relaxed_in": "r²SCAN+U (U = 2.4 eV on Ni)", "starting_structure": "a calculated one from the Alexandria database"}, "values": {"neel_temperature_K": 8.1, "mean_field_temperature_K": 11, "curie_weiss_temperature_K": -14, "model_keeps_the_order": true, "magnon_bandwidth_meV": 3.3, "fastest_magnon_speed_km_per_s": 2.4, "slowest_magnon_speed_km_per_s": 1.1, "mean_spins_with_what_they_induce_μB": {"Ni": 2.0}, "chief_couplings": [{"pair": "Ni–Ni", "distance_Å": 6.11, "neighbours": 4, "spins": "opposed", "J_meV": -0.52}, {"pair": "Ni–Ni", "distance_Å": 6.29, "neighbours": 2, "spins": "opposed", "J_meV": -0.46}, {"pair": "Ni–Ni", "distance_Å": 6.32, "neighbours": 2, "spins": "parallel", "J_meV": -0.05}, {"pair": "Ni–Ni", "distance_Å": 6.74, "neighbours": 4, "spins": "parallel", "J_meV": -0.08}, {"pair": "Ni–Ni", "distance_Å": 8.92, "neighbours": 4, "spins": "opposed", "J_meV": -0.08}]}, "ground_state": {"method": "r²SCAN+U", "program": "dft", "energy_above_hull_meV_per_atom": 150, "magnetic_order": "antiferromagnetic"}, "notes_on_the_results": {"notes": ["All of one atom's couplings add up to: Ni +2.90 meV. In such a sum each counts as positive where it favours this order. In the model, parallel spins lie 3.3 meV per spin above this order, with the structure held.", "In the model this order is stable against every small turn, so no spiral, canting or other order lies lower."]}, "run_times": {"this_property": ["r²SCAN+U single point, 6 runs (22 atoms, spin-polarised): from 28 s (24 k-points) to 53 s (30 k-points) on 4 vCPUs (Intel Xeon), summing to 4.2 min.", "r²SCAN+U single point, 4 runs (22 atoms, 24 k-points, spin-polarised): 5 to 24 s each on 16 vCPUs, summing to 47 s.", "UppASD, classical Heisenberg Monte Carlo temperature scan with the model's ground state and spin waves (2 spins and 16 couplings per cell, supercells of some thousands of spins): 14 s on 16 vCPUs (Intel Xeon).", "Together these used 33 vCPU-minutes."]}}